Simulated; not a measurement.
{"subject": "A step of wet etching: the Si–O bond of Si(OSiH₃)₂(NH₂)–OSiH₃, attacked in water by OH⁻, with 3 further water molecules", "context": "The cluster is a free molecule that stands for one site of silicon oxynitride, with no lattice to hold it. The etchant is met in TMAH, KOH and ammonia baths. Clusters and etchants are crossed systematically, so this needn't be a workable etch, and one step's rate isn't a film's etch rate.", "cluster_smiles": "N[Si:1](O[SiH3])(O[SiH3])[O:2][SiH3]", "etchant_smiles": "[OH-:3]", "numbered_atoms": "1 is the centre, 2 leaves it, and 3 or an atom like it attacks. Protons on N, O, S and halogens are free to move, so the names are of the starting forms.", "total_charge": -1, "method": {"search": "A learned potential (OrbMol-v2), with a correction for the solvent that we fitted to DFT, searched at random for the complexes, intermediates and saddles, with protons passing directly or by way of the other molecules. It kept only paths on which the named etchant breaks the named bond, though a water may bind the centre too, and which leave the cluster's other bonds whole. So an attack by another of the molecules, on another bond or on a capping group may be faster. Most of that search ran on a quicker network that we taught to copy the potential, which then refined the lowest. All structures are closed shells, so no path by way of radicals, or of the solid's own electrons and holes, was searched.", "structures_and_vibrations": "B3LYP-D4 in PySCF, in a C-PCM continuum of water with SMD's radii (but at least 2 Å for metals), then converged the lowest candidates, followed each saddle downhill to both its ends by relaxations in short steps, and gave the vibrations, by differences of its forces. Its basis is def2-SVP on H to F, and def2-TZVP on heavier atoms without the main groups' f functions, with diffuse functions on N, chalcogens and halogens. Every structure, vibration and energy here is from DFT or beyond. ", "energies": "Final energies are single points by PySCF, in the def2-TZVPD basis with density fitting, in SMD's continuum of water at 25 °C, with SMD18's radii for Br and I and at least 2 Å for each metal. Elements past Kr have def2's scalar-relativistic core potentials, and there is no other relativity, no spin–orbit coupling and no counterpoise correction. The second continuum is C-PCM, with 1.2 times the van der Waals radii (1.32 Å for H, and at least 2.4 Å for metals) and no surface tensions. The values in a vacuum are on the same structures. There most ions with two or more negative charges don't bind their last electrons, which only the basis holds in. CCSD(T) is a composite estimate of its basis limit in a vacuum, with ωB97M-V's solvation energy added: Hartree–Fock in quadruple zeta, MP2's correlation extrapolated from triple and quadruple zeta (both by PySCF), and Psi4's DLPNO-CCSD(T) less its local MP2 in triple zeta, with its normal cut-offs, but for a tight one on pairs and looser ones on triples. The bases are jun-cc-pV(n+d)Z for H, B to F and Al to Cl, cc-pwCVnZ for the d block, and aug-cc-pwCVnZ less its highest diffuse shell for the heavier p block, with core potentials from Cu on. The d block's outer cores and the heavier p block's d shells are correlated, and other cores are frozen. On 14 small reactions of ours, the local approximation was 0.014 eV (0.6% of their mean size) from canonical CCSD(T) on average, and at most 0.04 eV (3%), and bound every complex a little too weakly.", "charges_and_bond_orders": "Charges, Wiberg's bond orders (both in intrinsic atomic orbitals) and frontier levels are ωB97M-V's in SMD. Atoms are numbered by their lines in that point's own structure, and angles are in degrees.", "free_energies": "A free energy adds to each method's energy the zero-point and thermal terms of a rigid rotor and harmonic oscillator, with Grimme's free-rotor entropy for soft modes, at 1 mol/L. Each state is the lowest arrangement that was found for it, with no symmetry number or entropy of conformers, so values are for one bond. Changes of conformer and of hydrogen bonds, the moves of protons away from an intermediate's centre or within the reactants' and products' complexes, and a metal's uptake of water are all taken to be fast.", "barriers_and_rates": "The barrier is the largest rise in free energy along the path, from the separate reactants, their complex, or any intermediate that is reached before that rise's top. B3LYP-D4, with estimated thermal terms, judges which minima off the path are so reached. But where such a minimum seemed deep enough to raise the barrier, and its way in lay within about 30 kJ/mol of that top, ωB97M-V at 25 °C settles it for all methods. Every method's barrier is along the path that is lowest by ωB97M-V, which needn't be its own lowest. Rates are Eyring's, with no tunnelling or recrossing. The continuum is that of pure water at 25 °C at every temperature, which is a rough stand-in for a hot or concentrated bath, and its own entropy is counted in the energy. Bringing molecules together costs a gas's entropy here, so a barrier from the separate reactants probably grows too fast with temperature, by roughly 15 kJ/mol in 100 K, and these rates give no reliable activation energy."}, "known_errors": "These calculations missed their check against measurements, in every method. On 31 measured rates of molecules in water, ωB97M-V's barriers are 13 kJ/mol (17%) off on average, which is over a hundredfold in rate. It orders 49 of 53 clearly different pairs of molecules' rates rightly, but its differences are about as far off as the measured ones are large. Against 19 etch rates of Si, Ge and their compounds, each taken as one site's barrier, it's 27 kJ/mol (30%) off, and orders only 16 of 21 clear pairs rightly, so it doesn't predict selectivities. Its 22 activation energies are 30 kJ/mol (51%) too low on average. No molecule tested an oxidation, fluoride's attack on Si, or any bond of Si or Ge but Si–O, and nothing tested HfO₂, ZrO₂, a low-k film or any III–V compound but AlN. For Si–O bonds, ωB97M-V's barriers are 13 kJ/mol (19%) too high on average for four methylsiloxanes with H₃O⁺ and OH⁻, but 30 (30%) too low against six etch rates of silica. Water's own path also runs in such a bath, so a barrier above water's doesn't mean that this etchant slows the step. In our own tests, three new searches in place of the one, with an earlier and less thorough way of following them up, moved 102 barriers by 4 kJ/mol (6%) on average, 13 of them by over 10, and by at most 26. Converging and vibrating the structures again in a triple-zeta basis on every atom moved 21 smaller cases' barriers by 1.2 kJ/mol (1.4%) on average, and by at most 4. The forces leave out the grid's response. Adding it, on a finer grid, moved 34 structures' free energies by 0.3 kJ/mol on average (0.4% of a typical barrier), and by at most 3.", "separate_reactants": {"about": "The zero of every level is the cluster alone at 1 mol/L, and the etchant together with its waters at 1 mol/L, each in the continuum.", "cluster": {"centre": "Si2", "centre's_charge": 1.9, "centre's_neighbours": [{"atoms": "Si2–O7", "group": "O(Si), which leaves", "length_ang": 1.636, "bond_order": 0.7, "charge": -1.02, "hydrogen_bonds_accepted": 0}, {"atoms": "Si2–N1", "group": "NH₂", "length_ang": 1.692, "bond_order": 0.84, "charge": -1.06, "hydrogen_bonds_accepted": 0, "angle_from_the_leaving_atom": 115}, {"atoms": "Si2–O3", "group": "O(Si)", "length_ang": 1.628, "bond_order": 0.72, "charge": -1.01, "hydrogen_bonds_accepted": 0, "angle_from_the_leaving_atom": 108}, {"atoms": "Si2–O5", "group": "O(Si)", "length_ang": 1.629, "bond_order": 0.72, "charge": -1.01, "hydrogen_bonds_accepted": 0, "angle_from_the_leaving_atom": 108}], "highest_filled_eV": -10.132, "lowest_empty_eV": 0.751}, "etchant_with_its_waters": {"molecules": "OH⁻ + 3 H₂O", "highest_filled_eV": -9.85}}, "mechanism": "associative: the centre takes a new group, and the bond breaks afterwards", "lowest_path_found": [{"point": "the reactants' complex", "molecules": "Si₄H₁₁NO₃ + OH⁻ + 3 H₂O", "free_energy_at_25_C_kJ_per_mol": {"ωB97M-V": 37.6, "PBE0-D3(BJ)": 36.7, "r²SCAN-D4": 33.3, "LC-ωPBE-D3(BJ)": 41.6, "ωB97M-V in C-PCM": 39.2}, "energy_without_thermal_terms_by_ωB97M-V_kJ_per_mol": -32.3, "centre": "Si2", "centre's_charge": 1.89, "centre's_neighbours": [{"atoms": "Si2–O7", "group": "O(Si), which leaves", "length_ang": 1.643, "bond_order": 0.69, "charge": -1.01, "hydrogen_bonds_accepted": 1}, {"atoms": "Si2–N1", "group": "NH₂", "length_ang": 1.699, "bond_order": 0.82, "charge": -1.05, "hydrogen_bonds_accepted": 1, "angle_from_the_leaving_atom": 112}, {"atoms": "Si2–O3", "group": "O(Si)", "length_ang": 1.624, "bond_order": 0.73, "charge": -1.01, "hydrogen_bonds_accepted": 0, "angle_from_the_leaving_atom": 106}, {"atoms": "Si2–O5", "group": "O(Si)", "length_ang": 1.627, "bond_order": 0.73, "charge": -1.01, "hydrogen_bonds_accepted": 0, "angle_from_the_leaving_atom": 108}]}, {"point": "saddle 1", "what": "Between the two ends of its descents, Si2–O9 forms.", "unstable_mode_per_cm": "123i", "that_mode_mostly_changes": ["Si2–O9"], "free_energy_at_25_C_kJ_per_mol": {"ωB97M-V": 44.8, "PBE0-D3(BJ)": 51.7, "r²SCAN-D4": 42.1, "LC-ωPBE-D3(BJ)": 53.9, "ωB97M-V in C-PCM": 45.5}, "energy_without_thermal_terms_by_ωB97M-V_kJ_per_mol": -36.5, "centre": "Si2", "centre's_charge": 1.85, "centre's_neighbours": [{"atoms": "Si2–O7", "group": "O(Si), which leaves", "length_ang": 1.643, "bond_order": 0.7, "charge": -1.01, "hydrogen_bonds_accepted": 0}, {"atoms": "Si2–N1", "group": "NH₂", "length_ang": 1.713, "bond_order": 0.8, "charge": -1.01, "hydrogen_bonds_accepted": 1, "angle_from_the_leaving_atom": 121}, {"atoms": "Si2–O3", "group": "O(Si)", "length_ang": 1.639, "bond_order": 0.71, "charge": -1.01, "hydrogen_bonds_accepted": 0, "angle_from_the_leaving_atom": 112}, {"atoms": "Si2–O5", "group": "O(Si)", "length_ang": 1.672, "bond_order": 0.65, "charge": -1.03, "hydrogen_bonds_accepted": 0, "angle_from_the_leaving_atom": 101}, {"atoms": "Si2–O9", "group": "OH", "length_ang": 2.509, "bond_order": 0.16, "charge": -0.9, "hydrogen_bonds_accepted": 2, "angle_from_the_leaving_atom": 82}]}, {"point": "intermediate 1", "what": "an adduct", "molecules": "Si₄H₁₂NO₄⁻ + 3 H₂O", "free_energy_at_25_C_kJ_per_mol": {"ωB97M-V": -2.3, "PBE0-D3(BJ)": 4.5, "r²SCAN-D4": -3.3, "LC-ωPBE-D3(BJ)": 5.7, "ωB97M-V in C-PCM": -5.9}, "energy_without_thermal_terms_by_ωB97M-V_kJ_per_mol": -94.4, "centre": "Si2", "centre's_charge": 1.81, "centre's_neighbours": [{"atoms": "Si2–O7", "group": "O(Si), which leaves", "length_ang": 1.802, "bond_order": 0.5, "charge": -1.02, "hydrogen_bonds_accepted": 1}, {"atoms": "Si2–N1", "group": "NH₂", "length_ang": 1.748, "bond_order": 0.74, "charge": -1.0, "hydrogen_bonds_accepted": 1, "angle_from_the_leaving_atom": 90}, {"atoms": "Si2–O3", "group": "O(Si)", "length_ang": 1.691, "bond_order": 0.63, "charge": -1.01, "hydrogen_bonds_accepted": 0, "angle_from_the_leaving_atom": 89}, {"atoms": "Si2–O5", "group": "O(Si)", "length_ang": 1.762, "bond_order": 0.54, "charge": -1.03, "hydrogen_bonds_accepted": 0, "angle_from_the_leaving_atom": 179}, {"atoms": "Si2–O11", "group": "OH", "length_ang": 1.705, "bond_order": 0.65, "charge": -0.87, "hydrogen_bonds_accepted": 1, "angle_from_the_leaving_atom": 89}], "imaginary_modes_counted_as_real_per_cm": ["10i"]}, {"point": "saddle 2", "what": "Between the two ends of its descents, Si2–O7 breaks.", "unstable_mode_per_cm": "134i", "that_mode_mostly_changes": ["Si2–O7"], "free_energy_at_25_C_kJ_per_mol": {"ωB97M-V": 27.4, "PBE0-D3(BJ)": 32.4, "r²SCAN-D4": 22.5, "LC-ωPBE-D3(BJ)": 36.0, "ωB97M-V in C-PCM": 25.4}, "energy_without_thermal_terms_by_ωB97M-V_kJ_per_mol": -55.0, "centre": "Si2", "centre's_charge": 1.84, "centre's_neighbours": [{"atoms": "Si2–O7", "group": "O(Si), which leaves", "length_ang": 2.442, "bond_order": 0.17, "charge": -1.03, "hydrogen_bonds_accepted": 2}, {"atoms": "Si2–N1", "group": "NH₂", "length_ang": 1.723, "bond_order": 0.77, "charge": -1.0, "hydrogen_bonds_accepted": 1, "angle_from_the_leaving_atom": 79}, {"atoms": "Si2–O3", "group": "O(Si)", "length_ang": 1.649, "bond_order": 0.68, "charge": -1.0, "hydrogen_bonds_accepted": 0, "angle_from_the_leaving_atom": 80}, {"atoms": "Si2–O5", "group": "O(Si)", "length_ang": 1.679, "bond_order": 0.64, "charge": -1.03, "hydrogen_bonds_accepted": 0, "angle_from_the_leaving_atom": 177}, {"atoms": "Si2–O11", "group": "OH", "length_ang": 1.64, "bond_order": 0.77, "charge": -0.91, "hydrogen_bonds_accepted": 0, "angle_from_the_leaving_atom": 83}]}, {"point": "the products' complex", "molecules": "Si₃H₁₁NO₄ + SiH₃O⁻ + 2 H₂O", "free_energy_at_25_C_kJ_per_mol": {"ωB97M-V": -25.0, "PBE0-D3(BJ)": -21.0, "r²SCAN-D4": -33.3, "LC-ωPBE-D3(BJ)": -17.7, "ωB97M-V in C-PCM": -27.3}, "energy_without_thermal_terms_by_ωB97M-V_kJ_per_mol": -112.6, "centre": "Si2", "centre's_charge": 1.84, "centre's_neighbours": [{"atoms": "Si2–O7", "group": "O(Si), which leaves", "length_ang": 3.852, "bond_order": 0, "charge": -1.04, "hydrogen_bonds_accepted": 3}, {"atoms": "Si2–N1", "group": "NH₃", "length_ang": 1.978, "bond_order": 0.42, "charge": -0.77, "hydrogen_bonds_accepted": 0}, {"atoms": "Si2–O3", "group": "O(Si)", "length_ang": 1.748, "bond_order": 0.56, "charge": -1.03, "hydrogen_bonds_accepted": 0}, {"atoms": "Si2–O5", "group": "O(Si)", "length_ang": 1.681, "bond_order": 0.64, "charge": -1.03, "hydrogen_bonds_accepted": 0}, {"atoms": "Si2–O9", "group": "OH", "length_ang": 1.654, "bond_order": 0.74, "charge": -0.94, "hydrogen_bonds_accepted": 0}, {"atoms": "Si2–O11", "group": "OH", "length_ang": 1.684, "bond_order": 0.69, "charge": -0.93, "hydrogen_bonds_accepted": 0}]}], "other_minima": [{"point": "intermediate 2", "what": "an adduct", "molecules": "Si₄H₁₂NO₄⁻ + 3 H₂O", "free_energy_at_25_C_kJ_per_mol": {"ωB97M-V": -17.6, "PBE0-D3(BJ)": -11.2, "r²SCAN-D4": -21.3, "LC-ωPBE-D3(BJ)": -13.9, "ωB97M-V in C-PCM": -11.2}, "energy_without_thermal_terms_by_ωB97M-V_kJ_per_mol": -102.5, "centre": "Si2", "centre's_charge": 1.81, "centre's_neighbours": [{"atoms": "Si2–O7", "group": "O(Si), which leaves", "length_ang": 1.771, "bond_order": 0.52, "charge": -1.01, "hydrogen_bonds_accepted": 0}, {"atoms": "Si2–N1", "group": "NH₃", "length_ang": 2.045, "bond_order": 0.37, "charge": -0.76, "hydrogen_bonds_accepted": 0, "angle_from_the_leaving_atom": 171}, {"atoms": "Si2–O3", "group": "O(Si)", "length_ang": 1.684, "bond_order": 0.65, "charge": -1.02, "hydrogen_bonds_accepted": 0, "angle_from_the_leaving_atom": 91}, {"atoms": "Si2–O5", "group": "O(Si)", "length_ang": 1.685, "bond_order": 0.65, "charge": -1.02, "hydrogen_bonds_accepted": 0, "angle_from_the_leaving_atom": 91}, {"atoms": "Si2–O9", "group": "O", "length_ang": 1.612, "bond_order": 0.87, "charge": -1.04, "hydrogen_bonds_accepted": 3, "angle_from_the_leaving_atom": 98}]}], "ways_into_side_wells": [{"from": "intermediate 1", "to": "an adduct", "point": "saddle 3", "what": "Between the two ends of its descents, H14 moves from O12 to N1.", "unstable_mode_per_cm": "1034i", "that_mode_mostly_changes": ["N1–H14", "O12–H14"], "free_energy_at_25_C_kJ_per_mol": {"ωB97M-V": 26.7, "PBE0-D3(BJ)": 27.2, "r²SCAN-D4": 15.9, "LC-ωPBE-D3(BJ)": 29.7, "ωB97M-V in C-PCM": 28.8}, "energy_without_thermal_terms_by_ωB97M-V_kJ_per_mol": -59.8, "centre": "Si2", "centre's_charge": 1.82, "centre's_neighbours": [{"atoms": "Si2–O7", "group": "O(Si), which leaves", "length_ang": 1.767, "bond_order": 0.53, "charge": -1.01, "hydrogen_bonds_accepted": 0}, {"atoms": "Si2–N1", "group": "NH₂", "length_ang": 1.879, "bond_order": 0.55, "charge": -0.88, "hydrogen_bonds_accepted": 1, "angle_from_the_leaving_atom": 179}, {"atoms": "Si2–O3", "group": "O(Si)", "length_ang": 1.695, "bond_order": 0.63, "charge": -1.01, "hydrogen_bonds_accepted": 1, "angle_from_the_leaving_atom": 90}, {"atoms": "Si2–O5", "group": "O(Si)", "length_ang": 1.685, "bond_order": 0.66, "charge": -1.02, "hydrogen_bonds_accepted": 0, "angle_from_the_leaving_atom": 90}, {"atoms": "Si2–O11", "group": "OH", "length_ang": 1.696, "bond_order": 0.67, "charge": -0.88, "hydrogen_bonds_accepted": 1, "angle_from_the_leaving_atom": 89}], "other_changing_bonds": [{"atoms": "N1–H14", "length_ang": 1.296, "bond_order": 0.45}, {"atoms": "O12–H14", "length_ang": 1.224, "bond_order": 0.43}]}, {"from": "an adduct", "to": "intermediate 2", "point": "saddle 4", "what": "Between the two ends of its descents, H27 moves from O11 to O10.", "unstable_mode_per_cm": "425i", "that_mode_mostly_changes": ["O10–H27", "O11–H27"], "free_energy_at_25_C_kJ_per_mol": {"ωB97M-V": -1.0, "PBE0-D3(BJ)": 3.7, "r²SCAN-D4": -10.9, "LC-ωPBE-D3(BJ)": 4.1, "ωB97M-V in C-PCM": -0.5}, "energy_without_thermal_terms_by_ωB97M-V_kJ_per_mol": -84.8, "centre": "Si2", "centre's_charge": 1.82, "centre's_neighbours": [{"atoms": "Si2–O7", "group": "O(Si), which leaves", "length_ang": 1.755, "bond_order": 0.54, "charge": -1.02, "hydrogen_bonds_accepted": 0}, {"atoms": "Si2–N1", "group": "NH₃", "length_ang": 2.017, "bond_order": 0.4, "charge": -0.76, "hydrogen_bonds_accepted": 0, "angle_from_the_leaving_atom": 175}, {"atoms": "Si2–O3", "group": "O(Si)", "length_ang": 1.678, "bond_order": 0.66, "charge": -1.02, "hydrogen_bonds_accepted": 0, "angle_from_the_leaving_atom": 93}, {"atoms": "Si2–O5", "group": "O(Si)", "length_ang": 1.68, "bond_order": 0.65, "charge": -1.03, "hydrogen_bonds_accepted": 0, "angle_from_the_leaving_atom": 92}, {"atoms": "Si2–O11", "group": "OH", "length_ang": 1.634, "bond_order": 0.8, "charge": -0.97, "hydrogen_bonds_accepted": 1, "angle_from_the_leaving_atom": 95}], "other_changing_bonds": [{"atoms": "O10–H27", "length_ang": 1.311, "bond_order": 0.35}, {"atoms": "O11–H27", "length_ang": 1.131, "bond_order": 0.51}]}], "net_reaction": {"about": "That bond's reaction with the neutral reagent, between separate molecules in the continuum with no explicit water, each at 1 mol/L but for water, which is pure. Against eight measured equilibria, ωB97M-V's net reactions are 28 kJ/mol (109%) too favourable for the four in which HF replaces a borate's OH, and 6 (47%) off on average for the rest.", "smiles": "N[Si](O[SiH3])(O[SiH3])O[SiH3] + O >> N[Si](O)(O[SiH3])O[SiH3] + O[SiH3]", "free_energy_at_25_C_kJ_per_mol": {"ωB97M-V": 5.1, "PBE0-D3(BJ)": 6.7, "r²SCAN-D4": 4.0, "LC-ωPBE-D3(BJ)": 9.1, "CCSD(T)": 6.8, "ωB97M-V in C-PCM": 4.9}, "energy_without_thermal_terms_by_ωB97M-V_kJ_per_mol": 19.2}, "other_saddles_or_held_points": {"about": "These are the structures' own B3LYP-D4 energies, with no thermal terms, above the reactants' complex. None is on the paths above.", "list": [{"between": ["the products' complex", "an adduct"], "is_a_saddle": true, "energy_kJ_per_mol": 3.6, "changing_bonds_ang": ["Si–O 2.69"]}, {"between": ["intermediate 2", "intermediate 1"], "is_a_saddle": true, "energy_kJ_per_mol": 3.8, "changing_bonds_ang": ["N–H 1.31", "O–H 1.21"]}, {"between": ["an adduct", "an adduct"], "is_a_saddle": true, "energy_kJ_per_mol": 8.3, "changing_bonds_ang": ["Si–O 2.55", "O–H 1.03", "O–H 1.54"]}]}, "starts_in_the_search": 8397, "series": ["Si(OSiH₃)₂R–OSiH₃, in which what changes is the group R on the centre", "Si(OSiH₃)₂(NH₂)–OSiH₃ with each etchant"], "structures_ang": {"the separate cluster": ["N -1.859 1.990 -0.010", "Si -0.806 0.667 -0.055", "O -1.361 -0.461 0.980", "Si -1.011 -1.556 2.158", "O -0.791 0.082 -1.576", "Si 0.101 -0.575 -2.793", "O 0.738 1.011 0.362", "Si 2.289 0.527 0.618", "H -1.778 2.722 -0.713", "H -2.137 2.381 0.888", "H 0.381 -1.358 2.633", "H -1.159 -2.925 1.611", "H -1.956 -1.360 3.281", "H -0.279 0.084 -4.063", "H 1.546 -0.365 -2.529", "H -0.181 -2.028 -2.878", "H 2.664 0.830 2.019", "H 2.416 -0.931 0.375", "H 3.183 1.264 -0.306"], "the reactants' complex": ["N 0.298 -0.960 1.654", "Si 0.907 -0.564 0.118", "O 1.612 0.899 0.103", "Si 1.983 2.294 -0.688", "O 1.959 -1.725 -0.322", "Si 3.036 -2.243 -1.456", "O -0.286 -0.490 -1.009", "Si -1.234 -1.499 -1.917", "O -2.821 1.286 1.473", "O -2.620 -1.358 1.423", "O -0.703 1.606 2.928", "O -1.681 2.122 -0.730", "H 0.798 -1.664 2.194", "H 0.019 -0.172 2.252", "H 1.490 3.441 0.108", "H 1.360 2.306 -2.033", "H 3.456 2.380 -0.825", "H 2.304 -2.695 -2.664", "H 3.955 -1.136 -1.819", "H 3.801 -3.370 -0.879", "H -2.591 -0.918 -1.995", "H -1.280 -2.847 -1.303", "H -0.655 -1.598 -3.277", "H -2.780 -0.364 1.446", "H -1.643 -1.417 1.476", "H -1.171 1.334 -0.976", "H -1.560 1.528 2.376", "H -0.162 2.258 2.459", "H -2.165 1.835 0.113", "H -3.627 1.730 1.773"], "saddle 1": ["N 0.071 1.209 -1.308", "Si -0.676 0.727 0.156", "O 0.218 0.778 1.528", "Si 1.085 -0.217 2.504", "O -1.682 2.041 0.395", "Si -3.186 2.274 0.998", "O -1.765 -0.503 0.180", "Si -1.978 -2.057 -0.301", "O 0.914 -1.149 -0.342", "O 3.408 -0.487 -0.586", "O 2.700 2.212 -0.720", "O 1.026 -1.668 -2.889", "H -0.455 1.883 -1.862", "H 0.472 0.490 -1.905", "H 0.523 -1.589 2.545", "H 0.991 0.360 3.871", "H 2.515 -0.266 2.131", "H -3.334 1.640 2.334", "H -3.407 3.734 1.130", "H -4.222 1.713 0.093", "H -1.678 -2.234 -1.741", "H -3.414 -2.365 -0.081", "H -1.175 -3.008 0.503", "H 0.855 -1.970 0.164", "H 3.846 -0.676 0.256", "H 2.432 -0.769 -0.447", "H 1.750 2.009 -0.901", "H 3.086 1.309 -0.649", "H 0.130 -1.900 -3.172", "H 0.949 -1.520 -1.884"], "intermediate 1": ["N -1.477 -0.851 0.318", "Si 0.127 -0.381 -0.192", "O 1.201 -1.496 -0.872", "Si 1.344 -2.099 -2.389", "O -0.493 0.073 -1.778", "Si -0.355 1.285 -2.845", "O 0.768 -0.803 1.438", "Si 1.776 -2.017 1.850", "O -2.602 1.358 1.685", "O -1.012 3.322 0.426", "O 0.699 1.210 0.033", "O -0.475 0.616 3.451", "H -2.152 -1.060 -0.414", "H -2.157 2.133 1.278", "H 2.405 -3.138 -2.339", "H 1.760 -1.070 -3.377", "H 0.091 -2.737 -2.864", "H -0.819 0.807 -4.175", "H 1.044 1.768 -3.007", "H -1.193 2.459 -2.476", "H 1.278 -3.359 1.444", "H 3.155 -1.852 1.317", "H 1.880 -2.018 3.336", "H -1.551 -1.525 1.077", "H -0.365 2.598 0.236", "H -0.573 3.877 1.088", "H 1.205 1.283 0.856", "H 0.004 0.090 2.767", "H -2.252 0.587 1.160", "H -1.264 0.942 2.967"], "saddle 2": ["N -1.587 -0.303 0.503", "Si -0.299 -0.046 -0.612", "O 0.697 -1.307 -0.981", "Si 0.719 -2.552 -2.052", "O -1.216 0.062 -2.015", "Si -1.277 0.970 -3.373", "O 0.931 -0.239 1.489", "Si 1.530 -1.697 1.837", "O -2.354 2.179 1.569", "O -0.265 1.286 3.349", "O 0.433 1.421 -0.661", "O 2.497 1.785 1.166", "H -1.359 -0.736 1.394", "H -2.119 1.326 1.108", "H -0.538 -3.338 -1.972", "H 1.865 -3.423 -1.706", "H 0.885 -2.053 -3.441", "H -1.747 2.348 -3.079", "H -2.231 0.330 -4.312", "H 0.054 1.056 -4.029", "H 0.560 -2.809 1.600", "H 2.771 -2.042 1.079", "H 1.906 -1.791 3.285", "H -2.427 -0.722 0.104", "H -0.991 1.700 2.841", "H 0.176 0.690 2.681", "H 1.152 1.634 -0.027", "H 2.285 2.438 1.850", "H -2.023 2.876 0.984", "H 1.972 0.958 1.419"], "the products' complex": ["N 1.233 -0.025 -1.530", "Si -0.698 0.135 -1.133", "O -2.424 0.294 -0.908", "Si -3.418 0.076 0.363", "O -0.510 1.767 -1.489", "Si -1.621 2.975 -1.595", "O 1.855 -1.044 1.499", "Si 1.815 -1.528 3.036", "O -0.459 -0.383 0.420", "O 2.273 -2.700 -0.506", "O -0.887 -0.943 -2.413", "O 2.797 1.291 0.731", "H 1.586 -0.985 -1.409", "H 1.802 0.576 -0.918", "H -3.054 0.914 1.536", "H -4.791 0.463 -0.058", "H -3.466 -1.343 0.810", "H -2.339 3.203 -0.317", "H -2.612 2.735 -2.674", "H -0.867 4.211 -1.926", "H 2.667 -0.682 3.929", "H 2.296 -2.935 3.209", "H 0.436 -1.488 3.619", "H 1.427 0.252 -2.494", "H 2.123 -2.125 0.304", "H 0.443 -0.624 0.783", "H -1.819 -1.145 -2.577", "H 2.220 1.965 1.121", "H 1.534 -3.325 -0.509", "H 2.457 0.418 1.096"], "intermediate 2": ["N 2.307 0.555 0.940", "Si 0.337 0.249 0.484", "O 0.205 1.908 0.736", "Si -1.126 2.872 0.753", "O 0.357 -0.726 1.858", "Si -0.882 -1.487 2.626", "O -1.421 0.084 0.340", "Si -2.409 -0.494 -0.811", "O 0.748 -0.340 -0.959", "O 0.689 -2.985 -1.120", "O 3.149 -0.526 -2.026", "O 0.360 1.329 -2.984", "H 2.836 -0.320 0.925", "H 2.755 1.184 0.270", "H -2.050 2.547 1.868", "H -1.876 2.847 -0.527", "H -0.632 4.258 0.961", "H -1.868 -0.538 3.198", "H -1.587 -2.465 1.761", "H -0.269 -2.240 3.752", "H -2.325 0.273 -2.084", "H -2.151 -1.924 -1.132", "H -3.810 -0.391 -0.318", "H 2.431 0.965 1.869", "H 0.678 -1.982 -1.062", "H -0.238 -3.242 -1.018", "H 2.250 -0.456 -1.577", "H 3.670 -1.099 -1.445", "H 0.467 0.691 -2.217", "H -0.596 1.455 -3.063"], "saddle 3": ["N -1.557 -0.441 -1.542", "Si 0.070 -0.375 -0.605", "O -0.107 1.303 -0.446", "Si 1.020 2.385 0.098", "O 0.886 -0.954 -1.960", "Si 2.491 -1.214 -2.215", "O 1.590 -0.294 0.293", "Si 2.262 -0.980 1.604", "O -2.595 1.889 0.901", "O -1.414 0.193 2.819", "O -0.538 -1.426 0.580", "O -3.715 -0.208 -0.262", "H -1.578 0.288 -2.260", "H -2.660 -0.335 -0.869", "H 2.273 2.345 -0.690", "H 0.396 3.721 -0.093", "H 1.320 2.237 1.542", "H 3.292 0.029 -2.117", "H 2.609 -1.727 -3.606", "H 3.061 -2.239 -1.306", "H 2.280 -2.466 1.527", "H 1.571 -0.601 2.865", "H 3.670 -0.512 1.700", "H -1.635 -1.321 -2.060", "H -1.034 -0.430 2.169", "H -3.123 1.126 0.515", "H -1.438 -1.748 0.427", "H -1.870 0.853 2.249", "H -1.772 1.848 0.376", "H -3.756 -0.945 0.366"], "saddle 4": ["N -1.845 0.981 -0.578", "Si -0.064 0.581 0.280", "O -0.482 1.785 1.371", "Si 0.399 2.465 2.583", "O 0.577 1.083 -1.190", "Si 2.147 1.253 -1.652", "O 1.531 0.387 0.985", "Si 2.274 -0.887 1.674", "O -2.283 -1.590 -2.462", "O -2.754 -1.840 0.087", "O -0.512 -0.972 0.513", "O 0.303 -2.460 -1.701", "H -1.900 1.959 -0.870", "H -2.629 0.814 0.058", "H 1.607 3.162 2.078", "H -0.484 3.475 3.222", "H 0.796 1.482 3.621", "H 2.854 2.301 -0.876", "H 2.115 1.678 -3.076", "H 2.911 -0.016 -1.571", "H 2.455 -2.025 0.733", "H 1.557 -1.392 2.875", "H 3.626 -0.444 2.110", "H -2.009 0.404 -1.408", "H -2.754 -2.763 0.378", "H -2.551 -1.759 -1.494", "H -1.558 -1.365 0.337", "H -0.537 -2.275 -2.172", "H -2.950 -2.035 -3.004", "H 0.160 -1.987 -0.850"]}, "run_times": ["search by a learned potential (OrbMol-v2) plus a model of solvation (30 atoms): 943 s on 32 vCPUs (AMD EPYC).", "convergence of saddles, with the descents to their ends, by B3LYP-D4 in C-PCM water, in PySCF, 7 runs (30 atoms): 748 to 1,299 s each on 16 vCPUs (AMD EPYC, Intel Xeon).", "relaxation of the lowest candidates by B3LYP-D4 in C-PCM water, in PySCF, 4 runs (30 atoms): 565 to 691 s each on 16 vCPUs (AMD EPYC).", "vibrations by B3LYP-D4 in C-PCM water, in PySCF, 8 runs (30 atoms): 594 to 1,239 s each on 32 vCPUs (AMD EPYC).", "def2-TZVPD single points in PySCF, in four functionals in SMD water, and in ωB97M-V also in C-PCM and a vacuum, 10 runs (30 atoms): 554 to 2,007 s each on 8 vCPUs (AMD EPYC, Intel Xeon).", "search by a learned potential (OrbMol-v2) plus a model of solvation, 4 runs (11 to 19 atoms): 147 to 298 s each on 16 vCPUs (AMD EPYC).", "relaxation of the lowest candidates by B3LYP-D4 in C-PCM water, in PySCF (19 atoms): 210 s on 8 vCPUs (AMD EPYC).", "vibrations by B3LYP-D4 in C-PCM water, in PySCF, 2 runs (16 to 19 atoms): 193 to 356 s each on 16 vCPUs (AMD EPYC, Intel Xeon).", "relaxation of the lowest candidates by B3LYP-D4 in C-PCM water, in PySCF, 4 runs (3 to 16 atoms): 17 to 259 s each on 4 vCPUs (AMD EPYC).", "vibrations by B3LYP-D4 in C-PCM water, in PySCF, 3 runs (3 to 11 atoms): 7 to 101 s each on 4 vCPUs (AMD EPYC).", "search by a learned potential (OrbMol-v2) plus a model of solvation, 2 runs (3 to 6 atoms): 10 to 18 s each on 4 vCPUs (AMD EPYC).", "def2-TZVPD single points in PySCF, in four functionals in SMD water, and in ωB97M-V also in C-PCM and a vacuum, 5 runs (3 to 19 atoms): 18 to 318 s each on 4 vCPUs (AMD EPYC)."]}